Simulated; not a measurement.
{"formula": "Sr2GeO4", "space_group": "Pna2_1", "property": "orbital make-up of the electronic states", "method": {"name": "r²SCAN, with Löwdin's projections of the states", "program": "our DFT code", "known_error": "In our tests on 61 crystals, our DFT code and VASP agreed within 0.05 eV on a centre and 1 point on a share nine times in ten, but another choice of orbitals often changes a share by 10 to 60% of itself, and typically moves a centre by 0.1 eV, or by 0.3 for an early metal's d and 0.7 for a metal's p."}, "notes": ["Our DFT code projects the states on free atoms' orbitals, made orthogonal by Löwdin's method, and our own script averages over energy, so counts and shares are approximate.", "A shell's centre is the mean energy of the middle 80% of its filled states, over all its element's atoms, and its marks are the means around their 10% and 90% points. Its count includes its share of the bonds, so a formally empty shell has one too.", "What a shell has below the lowest energy that is counted, as in the 2s bands of N, O and F, is left out, so its count can be short.", "Energies are from the valence-band top, and states are counted down to −12 eV, or −17 for Ge 4s. A shell may have gaps between its marks, so its centre is a mean and needn't be a level. Weight in a distant band can pull a mark far out, and the centre too.", "The shares of the highest filled and the lowest empty state are means over any states that are degenerate with them. Those within 0.3 eV can differ, since a flatter band nearby can outweigh that state.", "The empty d shell of Sr is projected on for the shares, and not for the counts.", "The d shell of Sr is wide enough to take in part of the neighbours' states, so its weight in the filled states can be too high.", "The remaining notes are on the crystal's structure and ground state.", "The gap in r²SCAN is typically 20 to 30% too narrow, by our tests."], "caution": "Some of these results are doubtful; see the notes after them.", "values": {"filled_shells": {"Ge 4s": {"electrons_per_atom": 0.5, "centre_eV": -6.0, "lower_mark_eV": -7.5, "upper_mark_eV": -5.8}, "Ge 4p": {"electrons_per_atom": 1.0, "centre_eV": -3.21, "lower_mark_eV": -3.6, "upper_mark_eV": -2.5}, "O 2p": {"electrons_per_atom": 5.2, "centre_eV": -1.53, "lower_mark_eV": -3.9, "upper_mark_eV": -0.4}}, "shares_within_0.3_eV_of_the_valence_band_top_percent": {"O 2p": 96, "Sr 4d": 2, "the rest": 2}, "shares_within_0.3_eV_of_the_conduction_band_bottom_percent": {"O 2p": 10, "Ge 4s": 6, "Sr 4d": 6, "the rest": 77}, "shares_of_the_highest_filled_state_percent": {"O 2p": 96, "Sr 4d": 2, "the rest": 2}, "shares_of_the_lowest_empty_state_percent": {"O 2p": 8, "Ge 4s": 6, "Sr 4d": 5, "the rest": 81}}, "structure": {"cell": {"a": 14.306, "b": 5.877, "c": 9.936}, "sites": [["Sr", "4a", 0.0442, 0.2237, 0], ["Sr", "4a", 0.1209, 0.203, 0.3672], ["Sr", "4a", 0.1286, 0.728, 0.7721], ["Sr", "4a", 0.2035, 0.7088, 0.142], ["Ge", "4a", 0.0207, 0.2723, 0.6536], ["Ge", "4a", 0.2355, 0.7188, 0.486], ["O", "4a", 0.005, 0.0458, 0.7651], ["O", "4a", 0.0301, 0.4782, 0.2221], ["O", "4a", 0.0433, 0.7865, 0.0051], ["O", "4a", 0.1232, 0.82, 0.5186], ["O", "4a", 0.1364, 0.3313, 0.6134], ["O", "4a", 0.2025, 0.1444, 0.135], ["O", "4a", 0.2038, 0.4652, 0.9305], ["O", "4a", 0.2478, 0.5074, 0.3624]], "relaxed_in": "r²SCAN", "starting_structure": "a calculated one from the Materials Project"}, "ground_state": {"method": "r²SCAN", "program": "our DFT code", "energy_above_hull_meV_per_atom": 0, "magnetic_order": "none"}, "notes_on_the_results": {"notes": ["The rest of the states lies in shells that aren't named, such as most elements' outer s, or in no orbital, as between the atoms. At the conduction-band bottom it is so large that the named shells are a poor description. Most metals' empty p shells aren't projected on, so their neighbours' counts and shares take in part of that weight."]}, "run_times": {"this_property": ["Our DFT code, r²SCAN single point with density of states, 2 runs (56 atoms, 45 k-points, 240-point k-mesh for the density of states): 9.2 to 9.4 min each on 16 vCPUs (AMD EPYC).", "Of these, the runs added for the analysis of the shells (methods run: r²SCAN) used 2.5 vCPU-hours.", "Of these, the runs added for the analysis of the band edges (methods run: r²SCAN) used 2.5 vCPU-hours.", "A calculation may also rest on runs that weren't added for it."]}}